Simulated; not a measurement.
{"property": "binding of a point defect to a dislocation", "host": "InP", "host_structure": "zinc-blende", "dislocation": "30° Shockley partial", "burgers_vector": "1/6⟨112⟩, 2.41 Å long", "line": "⟨110⟩", "glide_plane": "{111}", "core": "P core", "form": "glide set, with its core atoms paired along the line", "defect": "Mg in place of In", "series": ["Substitutes for In, and its vacancy, at the 30° Shockley partial (P core) in InP, by defect", "Mg in place of In at the dislocations of InP, by dislocation"], "definition": "The defect's energy in the perfect crystal less that at its best place found at the core, each over the same cell without it, so that a positive value means attraction. The defect is defined by the atoms added and removed, and may take any shape. The main value has the Fermi level at the middle of each method's own gap, and on each side the charge that HSE06 makes stable there, among those found. The cores' own bands keep their filling.", "cell": "A periodic cell of 576 atoms, 16.7 Å long along the line, has two straight dislocations of opposite sign, joined by a ribbon of intrinsic stacking fault. Each lies 20 Å from the nearest other, and the cell was strained to cancel its mean stress, except along the line. The two cores are chemically unlike, and can carry opposite charges, which shifts each one's electrostatic potential. One dislocation takes the defect.", "method": "Plane-wave PAW DFT in our DFT code, at 0 K, with no vibrations or spin–orbit coupling. Every run has a cutoff of 330 eV (the middle of its fade, and below the program's default for many elements) and Gaussian smearing of 0.01 eV. r²SCAN relaxed the structures, at its own lattice. The values in HSE06 and a dielectric-dependent r²SCAN hybrid (10.3% exact exchange, which is 1/ε∞ in r²SCAN) are single points on those. Each supercell's energy follows our DFT code's search for lower electronic states, magnetic ones included. The reference is a perfect supercell of 576 atoms with the same length along the line. Forces are under 0.02 eV/Å, at the k-point (¼, ¼, ¼). Charged cells have Kumagai and Oba's correction, with r²SCAN's static permittivity (a mean of 12.7), and the two cells are aligned by the potential at the atoms farthest from the cores. A charge counts only where our own test finds its carriers bound to the defect, and not spread through the cell or along a core. A carrier that only a hybrid's own relaxation would trap is missed.", "search": "At the core the learned potential PET-MAD made 67 relaxations, from unlike sites and from random leaps. At each charge of the main search another learned potential relaxed 47 starts. DFT relaxed 13 structures: the lowest of those and some sites picked for their strain or bonding, and at other charges its own lowest and some with a bond opened. The perfect crystal was searched likewise, with 3 in DFT.", "known_errors": "This kind of calculation missed its small check against measurements. In Si, r²SCAN binds neutral O 44% and neutral B 90% more strongly than measured, and neutral Au 53% more weakly, though measurements average over sites. A weaker check of sites, mostly against images of nitride alloys, passed with 9 of 10: in eight cases in GaN, AlN and diamond (four from one experiment) r²SCAN puts the solute on the observed side of the core, as its size alone would, and in GaN it picks the dislocation that gathers more Al, but not the one that gathers more Mg. Binding energies in other hosts, and the charge levels, are unchecked. In 15 repeats, a cell with 1.8 times the atoms changed r²SCAN's binding by 0.025 eV (3%) on average, and by up to 0.08 eV (20%) for a charged dopant in GaAs. In 5, a longer line changed it by 0.016 eV (1%) on average. In 29 random cases, two searches from different seeds, one twice as wide and neither with exchanges of atoms, gave main values within 0.05 eV in 25. For a vacancy and an interstitial in SiC they differed by 0.6 and 0.7 eV (19 and 66%). In 6 cases the energy at some charge differed by over 0.1 eV, so the other charges and the levels are less sure. On 67 bindings in 14 semiconductors, r²SCAN in VASP differed by 0.024 eV (2%) on average, and at most by 0.18 eV (43%), for Cu in InP. That leaves out five in which VASP ended in another spin state, and those in which it gave no value. In 58 tests of r²SCAN, PBEsol and RPBE on small cells, these settings gave forces within 0.5% of those at 600 eV with the default cores.", "doubts": ["A charged defect's binding here includes the electrostatic potential of a charged line, which depends on the distance to the other core, and in a real crystal on its screening."], "charge": {"at_the_core": -1, "in_the_perfect_crystal": -1}, "binding_energy_eV": {"r²SCAN": 0.38, "HSE06": 0.41, "dielectric-dependent r²SCAN hybrid": 0.4}, "agreement": "All find attraction. They span 0.03 eV, or 8% of their mean size.", "by_charge": {"+1": {"r²SCAN at the core": "changes the other dislocation's bonds, probably by passing carriers to it", "r²SCAN in the perfect crystal": "leaves holes in a band"}, "0": {"r²SCAN at the core": "leaves holes in a band", "r²SCAN in the perfect crystal": "leaves holes in a band"}, "−1": {"r²SCAN at the core": "4 P at 2.52–2.65 Å, 0.0 μB", "r²SCAN in the perfect crystal": "4 P at 2.53 Å, 0.0 μB", "binding_eV": {"r²SCAN": 0.38, "HSE06": 0.41}}}, "charge_levels": {"about": "Transitions between the charges that count, in eV above the perfect crystal's valence edge, so with no shallow, hydrogen-like ones. HSE06 has only the charges that r²SCAN makes stable in or near its gap, at the core or in the crystal. The core's are given only within the window in which the clean core stays neutral, as judged by the clean array's bands and by opening a bond to trap two carriers.", "r²SCAN": {"crystal's_gap": 1.03, "in_the_perfect_crystal": "none found", "window": [0.49, 0.99], "at_the_core": "none found", "binding_eV_with_the_Fermi_level_at_the_window's_ends": [0.38, 0.38]}, "HSE06": {"crystal's_gap": 1.36, "in_the_perfect_crystal": "none found", "window": [0.55, 1.29], "at_the_core": "none found", "binding_eV_with_the_Fermi_level_at_the_window's_ends": [0.41, 0.41]}}, "by_place": {"about": "r²SCAN's binding at each unlike place that it relaxed, with the charge −1 there and in the perfect crystal.", "columns": ["x from the core's middle (Å)", "y", "the clean site's volume (% over the crystal's)", "nearest atoms", "binding (eV)"], "rows": [[1.9, 0.5, 9.8, "4 P at 2.52–2.65 Å", 0.38], [-2.3, 0.5, 9.2, "4 P at 2.53–2.65 Å", 0.36], [2.0, 0.5, 0.2, "4 P at 2.50–2.55 Å", 0.19], [1.0, -6.5, -2.6, "4 P at 2.48–2.51 Å", 0.03], [-9.3, 10.8, 0.1, "4 P at 2.53 Å", 0.0, "between the dislocations"]]}, "structures_in_r²SCAN": {"about": "Of the main states. Atoms are given in Å from the guest, with z along the line, and at the core y normal to {111}. The crystal's nearest neighbours are 2.56 Å apart. A Löwdin charge depends on its basis, and suits only a comparison of the two places.", "clean_core": {"period_ang": 8.35, "in_8.35_ang_of_line": {"rings_of_3_4_5_or_7_atoms": {"5": 3}, "atoms_without_their_four_usual_neighbours": {"P bonded to 3 In and 1 P": 2}}, "shortest_and_longest_bonds_ang": {"In–P": [2.51, 2.68], "P–P": [2.24, 2.24]}, "least_and_greatest_bond_angle_deg": [89, 127]}, "at_the_core": {"ang_from_the_core's_middle": 2.0, "side": "level with its middle", "clean_site's_Voronoi_volume_percent_over_the_crystal's": 9.8, "clean_site's_neighbours": {"P": 4}, "electron's_potential_energy_at_the_clean_site_over_the_far_atoms'_eV": -0.35, "nearest_atoms": "4 P at 2.52–2.65 Å", "ang_off_its_site": 0.04, "host_atoms_that_moved_over_0.3_bonds": 0, "Lowdin_charge_e": 1.43, "moment_added_to_the_cell_muB": 0.0, "charge_correction_eV": 0.05, "atoms": ["Mg 0.00 0.00 0.00", "P 1.40 -0.90 1.90", "P -0.25 2.45 -0.67", "P 1.15 -0.80 -2.16", "P -2.11 -0.99 1.25", "In -1.49 3.32 1.34", "In 0.19 -0.02 3.92", "In 2.14 3.37 -0.53", "In -2.14 -3.44 0.41", "In 3.73 0.00 1.85", "In 1.41 -3.33 -2.07", "P -2.11 -1.05 3.49", "In 3.56 0.01 -2.32", "In 1.48 -3.41 2.12", "P -0.19 2.50 3.51", "In 0.21 0.00 -4.38", "In -4.37 0.01 0.72", "P 3.46 2.55 1.58", "In -1.45 3.34 -2.78"]}, "in_the_perfect_crystal": {"nearest_atoms": "4 P at 2.53 Å", "ang_off_its_site": 0.01, "host_atoms_that_moved_over_0.3_bonds": 0, "Lowdin_charge_e": 1.43, "moment_added_to_the_cell_muB": 0.0, "charge_correction_eV": 0.05, "atoms": ["Mg 0.00 0.00 0.00", "P 1.19 -0.84 2.06", "P 1.19 -0.84 -2.06", "P -2.38 -0.84 0.00", "P 0.00 2.53 0.00", "In -2.42 -3.37 0.00", "In 0.03 -0.01 4.15", "In -3.60 -0.02 2.06", "In -3.60 -0.01 -2.06", "In 1.21 -3.37 2.10", "In 1.21 -3.37 -2.10", "In 0.03 -0.01 -4.15", "In -1.18 3.41 -2.05", "In -1.18 3.41 2.06", "In 3.58 -0.02 -2.10", "In 3.58 -0.01 2.10", "In 2.37 3.41 0.00"]}}, "run_times": ["r²SCAN relaxation of the host alone in the dipole's cell, with a search for lower electronic states, in our DFT code (576 atoms): 53 s on one H100.", "a search of a defect's sites and shapes, with the learned potential PET-MAD, 2 runs (576 atoms): 129 to 186 s each on 16 vCPUs (AMD EPYC, Intel Xeon).", "r²SCAN relaxation of the defect in the dipole's cell, with a search for lower electronic states, in our DFT code, 13 runs (576 atoms): 51 to 382 s each on one H100.", "relaxations with a learned potential, and not DFT, 6 runs (576 atoms): 3 to 5 s each on one shared H100.", "HSE06 single point of the defect in the dipole's cell, with a search for lower electronic states, in our DFT code (576 atoms): 142 s on one H100.", "HSE06 single point of the host alone in the dipole's cell, with a search for lower electronic states, in our DFT code (576 atoms): 116 s on one H100.", "r²SCAN relaxation of carriers that the clean core traps, in the dipole's cell, with a search for lower electronic states, in our DFT code, 2 runs (576 atoms): 64 to 370 s each on one H200.", "HSE06 single point of carriers that the clean core traps, in the dipole's cell, with a search for lower electronic states, in our DFT code (576 atoms): 123 s on one H100.", "dielectric-dependent r²SCAN hybrid single point of the defect in the dipole's cell, with a search for lower electronic states, in our DFT code (576 atoms): 178 s on one H100.", "dielectric-dependent r²SCAN hybrid single point of the host alone in the dipole's cell, with a search for lower electronic states, in our DFT code (576 atoms): 146 s on one H200.", "r²SCAN relaxation of the host alone in the perfect supercell, with a search for lower electronic states, in our DFT code (576 atoms): 46 s on one H100.", "r²SCAN relaxation of the defect in the perfect supercell, with a search for lower electronic states, in our DFT code, 3 runs (576 atoms): 54 to 100 s each on one H100.", "HSE06 single point of the defect in the perfect supercell, with a search for lower electronic states, in our DFT code (576 atoms): 132 s on one H100.", "HSE06 single point of the host alone in the perfect supercell, with a search for lower electronic states, in our DFT code (576 atoms): 111 s on one H200.", "dielectric-dependent r²SCAN hybrid single point of the defect in the perfect supercell, with a search for lower electronic states, in our DFT code (576 atoms): 166 s on one H100.", "dielectric-dependent r²SCAN hybrid single point of the host alone in the perfect supercell, with a search for lower electronic states, in our DFT code (576 atoms): 148 s on one H200."]}